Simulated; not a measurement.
{"formula": "BaZnAsF", "space_group": "P4/nmm", "property": "point defect", "of": {"defect": "Co on Zn's site"}, "method": {"name": "DD-RSH-CAM supercell at one k-point, with the atoms held where r²SCAN left them after a search in PBEsol, and corrected for its size", "program": "VASP 6.6.1, with our DFT code for the band gap and the permittivities, and pydefect 0.10.1 for the correction", "known_error": "Only four levels of V to Ni in semiconductors were checked, which were 0.5 eV from measured ones on average and up to 1.2."}, "notes": ["Charges from +3 to −3 were calculated, in a supercell of 48 atoms whose images lie 9.5 Å apart. There, at one mean-value k-point, away from Γ, VASP relaxed 39 defect structures with PBEsol, and then, with r²SCAN, the best at each charge that the defect held. A relaxation stops, often at its first step in the second functional, once it is predicted to gain under 4 meV more in the first or 8 meV in the second, and that gain is counted. One that runs out of steps may have up to 50 meV left. The size correction (after Kumagai and Oba) uses a static permittivity of 13.5 to 17.8 by axis.", "Only the nearest neighbours are listed, so longer bonds may be left out.", "In our tests on seven alkali halides, DD-RSH-CAM's gap was within 0.45 eV of the measured one in five, and 0.8 and 1.3 eV too wide in the two fluorides. So this gap may be too wide, and levels may lie nearer one edge or both than is given."], "caution": "Some of these results are doubtful; see the notes after them.", "values": {"host_band_gap_eV": 1.45, "stable_charges": [0], "transition_levels": []}, "structure": {"origin_choice": 2, "cell": {"a": 4.234, "c": 9.566}, "sites": [["Ba", "2c", 0.25, 0.25, 0.3366], ["Zn", "2a", 0.75, 0.25, 0], ["As", "2c", 0.25, 0.25, 0.8455], ["F", "2b", 0.75, 0.25, 0.5]], "relaxed_in": "r²SCAN", "starting_structure": "a calculated one from the Materials Project"}, "ground_state": {"method": "r²SCAN", "program": "our DFT code", "energy_above_hull_meV_per_atom": 0, "magnetic_order": "none"}, "notes_on_the_results": {"notes": ["VASP then ran DD-RSH-CAM on five of the defect's structures and on the perfect cell, with the atoms held. Those are the states that were stable in r²SCAN or might become so, with any other spin that lay lowest in PBEsol but that neither of the two could hold, and the hybrid hasn't tested any other charge. The valence-band top is the perfect cell's highest level, moved by r²SCAN's step from its k-point to the true top, and the gap of 1.5 eV is DD-RSH-CAM's by our DFT code. DD-RSH-CAM's share of exact exchange falls from 100% at short range to 14% at long range, which is the inverse of the crystal's electronic permittivity, and is half way between at 0.4 Å.", "The defect is neutral at every Fermi level, with no level found in the gap. No positive state was found to be stable in the gap (though the crossing (+1/0) lies only 0.29 eV inside the valence band). No negative state was found to be stable in the gap.", "Counting from the valence-band top, the study from r²SCAN's energies, in HSE06's gap of 1.0 eV, has (0/−1) at 0.93 eV. That puts (0/−1) 0.07 eV below HSE06's conduction-band bottom.", "At a charge of 0, with three unpaired electrons and 98% of the atoms' spin on one Co, it has 4 As at 2.55 Å and 4 Zn at 2.98 Å, where Zn had 4 As at 2.58 Å and 4 Zn at 2.99 Å.", "In DD-RSH-CAM some of the charge is in a band at a charge of +2, so that state is left out.", "At a charge of +1, DD-RSH-CAM leaves a force of 0.8 eV/Å, net of any in the perfect cell, on an atom of a localised state that misses being stable by 0.29 eV, so that state might gain up to some tenths of an eV by relaxing.", "At a charge of +3 at least one starting structure didn't settle, or rearranged the whole cell, and is left out. Where Co has a partly filled d or f shell, its levels are less sure, since its structures and spins come from semilocal functionals, and a hybrid too can misplace such a shell.", "The remaining notes are on the crystal's structure and ground state.", "At its size, the gap in r²SCAN is typically 20 to 40% too narrow, by our tests, and can be under half the real one."]}, "run_times": {"this_property": ["Our DFT code, r²SCAN DFPT permittivity and Born charges with their ground state (8 atoms, 256 k-points, further k-points of its own for the field's response): 53 s on 16 vCPUs (AMD EPYC).", "Our DFT code, RPA@r²SCAN dielectric matrix at one q-point with its ground state (8 atoms, 4 k-points, 715 empty bands, 150 eV screening cutoff): 21 s on 16 vCPUs (AMD EPYC).", "Our DFT code, DD-RSH-CAM single point (8 atoms, 147 k-points): 65 s on 16 vCPUs (AMD EPYC).", "Our DFT code, r²SCAN single point (8 atoms, 64 k-points): 8 s on 4 vCPUs (AMD EPYC).", "Our DFT code, HSE06 single point (8 atoms, 147 k-points): 38 s on 16 vCPUs (AMD EPYC).", "Our DFT code, r²SCAN single point with band energies (8 atoms, 147 k-points, bands at 4 k-points): 7 s on 4 vCPUs (AMD EPYC).", "Our DFT code, r²SCAN DFPT Γ-point phonons, permittivity and Born charges with their ground state (8 atoms, 256 k-points, further k-points of its own for the field's response): 78 s on 16 vCPUs (AMD EPYC).", "pydefect, finite-size charge corrections, 48 runs: 2 to 3 s each on 4 vCPUs, summing to 1.8 min.", "Its runs, timed or not, include those on the perfect crystal, and the semilocal search for the defect's structures."]}}